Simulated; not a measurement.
{"formula": "CsDyS2", "space_group": "R-3m", "property": "orbital make-up of the electronic states", "method": {"name": "r²SCAN+rVV10, with Löwdin's projections of the states", "program": "our DFT code", "known_error": "In our tests on 61 crystals, our DFT code and VASP agreed within 0.05 eV on a centre and 1 point on a share nine times in ten, but another choice of orbitals often changes a share by 10 to 60% of itself, and typically moves a centre by 0.1 eV, or by 0.3 for an early metal's d and 0.7 for a metal's p."}, "notes": ["Our DFT code projects the states on free atoms' orbitals, made orthogonal by Löwdin's method, and our own script averages over energy, so counts and shares are approximate.", "A shell's centre is the mean energy of the middle 80% of its filled states, over all its element's atoms, and its marks are the means around their 10% and 90% points. Its count includes its share of the bonds, so a formally empty shell has one too.", "Energies are from the valence-band top, and states are counted down to −17 eV. A shell may have gaps between its marks, so its centre is a mean and needn't be a level. Weight in a distant band can pull a mark far out, and the centre too.", "The shares of the highest filled and the lowest empty state are means over any states that are degenerate with them. Those within 0.3 eV can differ, since a flatter band nearby can outweigh that state.", "The rest of the states lies in shells that aren't named, such as most elements' outer s, or in no orbital, as between the atoms. Most metals' empty p shells aren't projected on, so their neighbours' counts and shares take in part of that weight.", "The empty d shell of Cs isn't projected on, so the other atoms' shares take in part of that weight.", "The d shell of Dy is wide enough to take in part of the neighbours' states, so its weight in the filled states can be too high.", "These states are calculated without spin–orbit coupling, which would split Cs 5p.", "The remaining notes are on the crystal's structure and ground state.", "Dy is calculated as trivalent, with its 4f electrons held in the core, so their moment and levels are left out. Its PAW file is pslibrary's, regenerated with an added f projector that was set by agreement with VASP.", "The gap in r²SCAN+rVV10 is usually too narrow, but the 4f levels that are left out, above all Pr's and Tb's, can really lie inside a wide gap, and make the real one narrower still."], "values": {"filled_shells": {"Cs 5p": {"electrons_per_atom": 5.9, "centre_eV": -8.01, "lower_mark_eV": -8.7, "upper_mark_eV": -7.6}, "Dy 5d": {"electrons_per_atom": 1.8, "centre_eV": null, "lower_mark_eV": null, "upper_mark_eV": -1.1}, "S 3p": {"electrons_per_atom": 4.9, "centre_eV": -1.4, "lower_mark_eV": -2.5, "upper_mark_eV": -0.5}}, "shares_within_0.3_eV_of_the_valence_band_top_percent": {"S 3p": 94, "Dy 5d": 2, "the rest": 4}, "shares_within_0.3_eV_of_the_conduction_band_bottom_percent": {"Dy 5d": 58, "S 3p": 6, "the rest": 36}, "shares_of_the_highest_filled_state_percent": {"S 3p": 98, "the rest": 2}, "shares_of_the_lowest_empty_state_percent": {"Dy 5d": 58, "S 3p": 5, "the rest": 38}}, "structure": {"cell": {"a": 4.052, "c": 24.061}, "sites": [["Cs", "3a", 0, 0, 0], ["Dy", "3b", 0, 0, 0.5], ["S", "6c", 0, 0, 0.2276]], "relaxed_in": "r²SCAN+rVV10", "starting_structure": "a calculated one from the Materials Project"}, "ground_state": {"method": "r²SCAN+rVV10", "program": "our DFT code", "energy_above_hull_meV_per_atom": 0, "magnetic_order_without_4f_moments": "none"}, "notes_on_the_results": {"notes": ["Part of Dy 5d lies far down, among the s bands, which pull its lower mark down to −11.2 eV, and can pull its centre too, which comes out at −2.86 eV, so neither is given as a value.", "The highest energy at which Cs 5p holds most of the states is −7.53 eV, and the next band begins 4.35 eV above that."]}, "run_times": {"this_property": ["Our DFT code, r²SCAN+rVV10 single point with density of states (4 atoms, 7×7×7 k-mesh, 16×16×16 k-mesh for the density of states): 11 s on 16 vCPUs (AMD EPYC)."]}}